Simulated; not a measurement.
{"formula": "Bi4MnSe7", "space_group": "C2/m", "property": "band gap and magnetic moments under pressure", "method": {"name": "r²SCAN+rVV10, from cells of slightly less and more volume with the shape and atoms relaxed, at 0 K", "program": "dft", "known_error": "In our tests of r²SCAN on nine mostly stiff crystals without moments, the gap's dE/d ln V was on average 1.0 eV from the measured one and its dE/dP 7 meV per GPa, though a soft crystal's error per GPa can be many times that, and those tests say nothing of a magnet's slopes."}, "notes": ["The remaining notes are on the crystal's structure and ground state.", "A non-collinear magnetic order, of which none was calculated, may be lower.", "The ground state's band edges weren't searched for again with spin–orbit coupling, so its gap with that may be too wide. The ground state's two gaps alone don't show whether spin–orbit coupling has inverted the bands.", "Without spin–orbit coupling, the gap in r²SCAN+rVV10 of a compound of Pb, Bi or Po can be far wider than the real one, as it is in PbTe and Bi₂Te₃.", "With spin–orbit coupling a gap in r²SCAN+rVV10 is usually too narrow, unless the bands are inverted, so it needn't be nearer the real one than the gap without.", "r²SCAN+rVV10 can choose the wrong magnetic order, or give one to a crystal that really has none."], "caution": "Some of these results are doubtful; see the notes after them.", "values": {"gap_slope_with_pressure_meV_per_GPa": -24.8, "gap_slope_with_log_volume_eV": 0.98, "least_direct_gap_slope_with_log_volume_eV": 0.72, "log_moment_slope_with_log_volume": 0.08, "hydrostatic_bulk_modulus_GPa": 39.8}, "structure": {"cell": {"a": 13.381, "b": 4.106, "c": 12.397, "beta": 104.91}, "sites": [["Bi", "4i", 0.1221, 0, 0.4275], ["Bi", "4i", 0.3204, 0, 0.1604], ["Mn", "2a", 0, 0, 0], ["Se", "2d", 0, 0.5, 0.5], ["Se", "4i", 0.028, 0, 0.8014], ["Se", "4i", 0.258, 0, 0.6464], ["Se", "4i", 0.3519, 0, 0.9497]], "relaxed_in": "r²SCAN+rVV10", "starting_structure": "a calculated one, made by putting other elements into a structure from the Materials Project or the Crystallography Open Database and relaxing it with the learned potential PET-OMat"}, "ground_state": {"method": "r²SCAN+rVV10", "program": "dft", "energy_above_hull_meV_per_atom": 11, "band_gap_eV": 0.89, "band_gap_with_spin_orbit_eV": 0.24, "magnetic_order": "antiferromagnetic"}, "notes_on_the_results": {"notes": ["With 2% less and more volume (steps of 0.02 in ln V), and the shape and atoms relaxed, in the same magnetic order, the pressure changes by +0.86 and −0.73 GPa, which is a bulk modulus of 39.8 GPa. Each 1% of volume changes a by 0.35%, b by 0.24% and c by 0.42%, and the angles too.", "The r²SCAN+rVV10 gap changes by −23 meV when squeezed and by +16 meV when stretched, so dE/d ln V is 0.98 eV and dE/dP is −24.8 meV per GPa.", "The least direct gap changes by −17 meV when squeezed and by +12 meV when stretched, so its dE/d ln V is 0.72 eV and its dE/dP is −18.1 meV per GPa.", "The integral of the spin density's size, which is 0.41 μB per atom, changes by −0.17% when squeezed and by +0.16% when stretched, so d ln m/d ln V is 0.08.", "A slope of under 1 eV in the volume is within the method's error, so even its sign is unsure.", "Spin–orbit coupling more than halves the gap in r²SCAN+rVV10, so these values, which leave it out, may be far off."]}, "run_times": {"this_property": ["r²SCAN+rVV10 relaxation in a fixed cell, 9 runs (24 atoms, 60 k-points, spin-polarised): from 29 s (1 step) to 95 s (6 steps) on 16 vCPUs (AMD EPYC), summing to 9.6 min.", "r²SCAN+rVV10 single point with band energies, 3 runs (24 atoms, 60 k-points, bands at 53 k-points, spin-polarised): 53 to 65 s each on 16 vCPUs (AMD EPYC), summing to 2.9 min.", "Together these used 3.3 vCPU-hours."]}}